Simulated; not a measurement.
{"formula": "VSe4", "space_group": "C2/c", "property": "infrared spectrum", "method": {"name": "r²SCAN+rVV10, from the harmonic vibrations at Γ and the Born charges, with those charges from Berry phases, and with the electronic permittivity in HSE06", "program": "dft", "known_error": "In our tests of r²SCAN on 200 measured infrared and Raman lines of 41 crystals, half of the frequencies were within 1.6% and nine in ten within 7%, soft ones worst, but no intensity was compared with a measurement; none of those tests was on a magnet."}, "notes": ["In our tests HSE06's electronic permittivity was 5% below the measured one in MnO, and 7 to 25% below PBEsol+U's in four oxides.", "By symmetry, the optical modes are 15Ag + 15Bg, seen in Raman spectra alone; and 14Au + 13Bu, seen in infrared spectra alone.", "Only a few kinds of bond are examined in naming a mode's motion, so it may also stretch others.", "The lines are at their harmonic, transverse frequencies. Stability away from Γ wasn't calculated. Intensities are areas, averaged over directions and for a mole of the formula as it's written. A relative one has the largest as 100, and is null where symmetry forbids the line. Brackets give the direction of the field that is absorbed. Only the main shares of the kinetic energy are given.", "The remaining notes are on the crystal's structure and ground state.", "Without a U, the gap in r²SCAN+rVV10 of a compound with moments on an open d shell can be several times too narrow.", "r²SCAN+rVV10 can choose the wrong magnetic order, or give one to a crystal that really has none."], "values": {"infrared_active_lines": 27, "strongest_line_cm-1": 292, "its_intensity_km_per_mol": 109, "total_intensity_km_per_mol": 145, "highest_polar_longitudinal_frequency_cm-1": 345, "lines": [{"frequency_cm-1": 32, "symmetry": "Bg", "relative_intensity": null, "raman_active": true, "kinetic_energy": "Se 99%"}, {"frequency_cm-1": 53, "symmetry": "Bu (⊥ b)", "relative_intensity": 0, "raman_active": false, "kinetic_energy": "Se 95%"}, {"frequency_cm-1": 55, "symmetry": "Bu (⊥ b)", "relative_intensity": 0, "raman_active": false, "kinetic_energy": "Se 95%"}, {"frequency_cm-1": 58, "symmetry": "Bg", "relative_intensity": null, "raman_active": true, "kinetic_energy": "Se 90%"}, {"frequency_cm-1": 58, "symmetry": "Au (∥ b)", "relative_intensity": 0, "raman_active": false, "kinetic_energy": "Se 93%"}, {"frequency_cm-1": 61, "symmetry": "Ag", "relative_intensity": null, "raman_active": true, "kinetic_energy": "Se 91%"}, {"frequency_cm-1": 68, "symmetry": "Ag", "relative_intensity": null, "raman_active": true, "kinetic_energy": "Se 99%"}, {"frequency_cm-1": 84, "symmetry": "Bg", "relative_intensity": null, "raman_active": true, "kinetic_energy": "Se 99%"}, {"frequency_cm-1": 87, "symmetry": "Au (∥ b)", "relative_intensity": 0, "raman_active": false, "kinetic_energy": "Se 96%"}, {"frequency_cm-1": 92, "symmetry": "Au (∥ b)", "relative_intensity": 0, "raman_active": false, "kinetic_energy": "Se 90%"}, {"frequency_cm-1": 97, "symmetry": "Bg", "relative_intensity": null, "raman_active": true, "kinetic_energy": "Se 90%"}, {"frequency_cm-1": 100, "symmetry": "Bu (⊥ b)", "relative_intensity": 0, "raman_active": false, "kinetic_energy": "Se 97%"}, {"frequency_cm-1": 105, "symmetry": "Bg", "relative_intensity": null, "raman_active": true, "kinetic_energy": "Se 93%"}, {"frequency_cm-1": 110, "symmetry": "Ag", "relative_intensity": null, "raman_active": true, "kinetic_energy": "Se 90%"}, {"frequency_cm-1": 111, "symmetry": "Au (∥ b)", "relative_intensity": 0, "raman_active": false, "kinetic_energy": "Se 93%"}, {"frequency_cm-1": 113, "symmetry": "Ag", "relative_intensity": null, "raman_active": true, "kinetic_energy": "Se 96%"}, {"frequency_cm-1": 116, "symmetry": "Bg", "relative_intensity": null, "raman_active": true, "kinetic_energy": "Se 98%"}, {"frequency_cm-1": 117, "symmetry": "Ag", "relative_intensity": null, "raman_active": true, "kinetic_energy": "Se 97%"}, {"frequency_cm-1": 118, "symmetry": "Bu (⊥ b)", "relative_intensity": 2, "raman_active": false, "kinetic_energy": "Se 100%"}, {"frequency_cm-1": 124, "symmetry": "Au (∥ b)", "relative_intensity": 0, "raman_active": false, "kinetic_energy": "Se 100%"}, {"frequency_cm-1": 124, "symmetry": "Ag", "relative_intensity": null, "raman_active": true, "kinetic_energy": "Se 100%"}, {"frequency_cm-1": 126, "symmetry": "Bu (⊥ b)", "relative_intensity": 2, "raman_active": false, "kinetic_energy": "Se 99%"}, {"frequency_cm-1": 130, "symmetry": "Au (∥ b)", "relative_intensity": 0, "raman_active": false, "kinetic_energy": "Se 99%"}, {"frequency_cm-1": 130, "symmetry": "Bu (⊥ b)", "relative_intensity": 0, "raman_active": false, "kinetic_energy": "Se 98%"}, {"frequency_cm-1": 131, "symmetry": "Bg", "relative_intensity": null, "raman_active": true, "kinetic_energy": "Se 98%"}, {"frequency_cm-1": 134, "symmetry": "Bg", "relative_intensity": null, "raman_active": true, "kinetic_energy": "Se 98%"}, {"frequency_cm-1": 135, "symmetry": "Ag", "relative_intensity": null, "raman_active": true, "kinetic_energy": "Se 97%"}, {"frequency_cm-1": 136, "symmetry": "Au (∥ b)", "relative_intensity": 0, "raman_active": false, "kinetic_energy": "Se 97%"}, {"frequency_cm-1": 137, "symmetry": "Ag", "relative_intensity": null, "raman_active": true, "kinetic_energy": "Se 98%"}, {"frequency_cm-1": 138, "symmetry": "Ag", "relative_intensity": null, "raman_active": true, "kinetic_energy": "Se 89%"}, {"frequency_cm-1": 145, "symmetry": "Bg", "relative_intensity": null, "raman_active": true, "kinetic_energy": "Se 99%"}, {"frequency_cm-1": 148, "symmetry": "Bu (⊥ b)", "relative_intensity": 0, "raman_active": false, "kinetic_energy": "Se 99%"}, {"frequency_cm-1": 157, "symmetry": "Au (∥ b)", "relative_intensity": 0, "raman_active": false, "kinetic_energy": "Se 99%"}, {"frequency_cm-1": 157, "symmetry": "Bg", "relative_intensity": null, "raman_active": true, "kinetic_energy": "Se 100%"}, {"frequency_cm-1": 160, "symmetry": "Au (∥ b)", "relative_intensity": 0, "raman_active": false, "kinetic_energy": "Se 99%"}, {"frequency_cm-1": 167, "symmetry": "Ag", "relative_intensity": null, "raman_active": true, "kinetic_energy": "Se 100%"}, {"frequency_cm-1": 168, "symmetry": "Bu (⊥ b)", "relative_intensity": 0, "raman_active": false, "kinetic_energy": "Se 100%"}, {"frequency_cm-1": 246, "symmetry": "Ag", "relative_intensity": null, "raman_active": true, "kinetic_energy": "V 63%, Se 37%"}, {"frequency_cm-1": 272, "symmetry": "Bg", "relative_intensity": null, "raman_active": true, "kinetic_energy": "V 68%, Se 32%"}, {"frequency_cm-1": 272, "symmetry": "Au (∥ b)", "relative_intensity": 0, "raman_active": false, "kinetic_energy": "V 68%, Se 32%"}, {"frequency_cm-1": 276, "symmetry": "Bu (⊥ b)", "relative_intensity": 0, "raman_active": false, "kinetic_energy": "V 53%, Se 47%"}, {"frequency_cm-1": 277, "symmetry": "Bg", "relative_intensity": null, "raman_active": true, "kinetic_energy": "Se 60%, V 40%", "motion": "stretches Se–Se"}, {"frequency_cm-1": 281, "symmetry": "Bg", "relative_intensity": null, "raman_active": true, "kinetic_energy": "V 88%"}, {"frequency_cm-1": 282, "symmetry": "Au (∥ b)", "relative_intensity": 0, "raman_active": false, "kinetic_energy": "V 61%, Se 39%"}, {"frequency_cm-1": 286, "symmetry": "Ag", "relative_intensity": null, "raman_active": true, "kinetic_energy": "V 90%"}, {"frequency_cm-1": 287, "symmetry": "Bu (⊥ b)", "relative_intensity": 2, "raman_active": false, "kinetic_energy": "Se 59%, V 41%", "motion": "stretches Se–Se"}, {"frequency_cm-1": 292, "symmetry": "Bu (⊥ b)", "relative_intensity": 100, "raman_active": false, "kinetic_energy": "V 85%, Se 15%"}, {"frequency_cm-1": 307, "symmetry": "Ag", "relative_intensity": null, "raman_active": true, "kinetic_energy": "V 62%, Se 38%"}, {"frequency_cm-1": 312, "symmetry": "Ag", "relative_intensity": null, "raman_active": true, "kinetic_energy": "Se 73%, V 27%", "motion": "stretches Se–Se"}, {"frequency_cm-1": 313, "symmetry": "Au (∥ b)", "relative_intensity": 0, "raman_active": false, "kinetic_energy": "V 79%, Se 21%"}, {"frequency_cm-1": 322, "symmetry": "Ag", "relative_intensity": null, "raman_active": true, "kinetic_energy": "Se 85%, V 15%", "motion": "stretches Se–Se"}, {"frequency_cm-1": 322, "symmetry": "Bu (⊥ b)", "relative_intensity": 1, "raman_active": false, "kinetic_energy": "Se 74%, V 26%", "motion": "stretches Se–Se"}, {"frequency_cm-1": 323, "symmetry": "Au (∥ b)", "relative_intensity": 0, "raman_active": false, "kinetic_energy": "Se 83%, V 17%", "motion": "stretches Se–Se"}, {"frequency_cm-1": 325, "symmetry": "Bg", "relative_intensity": null, "raman_active": true, "kinetic_energy": "Se 85%, V 15%", "motion": "stretches Se–Se"}, {"frequency_cm-1": 327, "symmetry": "Bg", "relative_intensity": null, "raman_active": true, "kinetic_energy": "V 51%, Se 49%"}, {"frequency_cm-1": 330, "symmetry": "Au (∥ b)", "relative_intensity": 4, "raman_active": false, "kinetic_energy": "Se 72%, V 28%", "motion": "stretches Se–Se"}, {"frequency_cm-1": 343, "symmetry": "Bu (⊥ b)", "relative_intensity": 17, "raman_active": false, "kinetic_energy": "Se 51%, V 49%"}]}, "structure": {"cell": {"a": 13.448, "b": 10.898, "c": 7.103, "beta": 109.99}, "sites": [["V", "8f", 0.1254, 0.2486, 0.3754], ["Se", "8f", 0.0182, 0.3542, 0.0296], ["Se", "8f", 0.0331, 0.1429, 0.0436], ["Se", "8f", 0.2202, 0.2096, 0.7511], ["Se", "8f", 0.2477, 0.0648, 0.5379]], "relaxed_in": "r²SCAN+rVV10", "starting_structure": "a guess, made by putting other elements into another crystal's structure, and relaxing or resizing it with learned potentials"}, "ground_state": {"method": "r²SCAN+rVV10", "program": "dft", "energy_above_hull_meV_per_atom": 5, "magnetic_order": "antiferromagnetic"}, "notes_on_the_results": {"notes": ["The Born charges, as means over directions and each element's atoms, are 0.94 for V and −0.23 for Se. A line's dipole needn't follow from the mean Born charges, since their principal values run from −0.06 to 2.26 for V and from −0.71 to 0.44 for Se."]}, "run_times": {"this_property": ["r²SCAN+rVV10 finite-difference Γ-point phonons with their ground state (40 atoms, 24 k-points, spin-polarised): 33 min on 16 vCPUs (AMD EPYC).", "r²SCAN+rVV10 single point with Berry-phase polarisation, 31 runs (40 atoms, 72 k-points, spin-polarised): 1.7 to 6.2 min each on 16 vCPUs (AMD EPYC), summing to 2.1 h.", "HSE06 single point (40 atoms, 12 k-points, spin-polarised): 2.9 min on 16 vCPUs (AMD EPYC).", "HSE06 DFPT permittivity and Born charges with their ground state (40 atoms, 12 k-points, further k-points of its own for the field's response, spin-polarised): 75 min on 32 vCPUs (AMD EPYC).", "Together these used 83 vCPU-hours."]}}